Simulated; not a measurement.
{"formula": "Ni3Pd4", "space_group": "C2/m", "property": "Bader charges", "method": {"name": "r²SCAN, with Bader's analysis of the density", "program": "our DFT code", "known_error": "In our tests on over 100 crystals, our DFT code's and VASP's mean charges of an element differed by 0.01 e in the median, and by about 0.3 e at most, in perchlorates, where our DFT code's match a calculation with all the electrons."}, "notes": ["A Bader charge is not an oxidation state: in a salt it's usually smaller, and in an alloy it also counts how the atoms share the space.", "Our own script averages the atoms' charges, and gives any maximum of the density on a bond between two like atoms of a non-metal or metalloid to those atoms.", "Electrons between the atoms, as in an electride, count as an atom's unless the density has a maximum there.", "The remaining notes are on the crystal's structure and ground state.", "r²SCAN can give a metal moments that are too large, or that the real one lacks, and can choose the wrong order."], "values": {"mean_charges_e": {"Ni": 0.29, "Pd": -0.22}, "mean_basin_volumes_Å3": {"Ni": 11.0, "Pd": 15.0}}, "structure": {"cell": {"a": 8.464, "b": 3.728, "c": 5.945, "beta": 96.79}, "sites": [["Ni", "2a", 0, 0, 0], ["Ni", "4i", 0.1398, 0, 0.429], ["Pd", "4i", 0.2907, 0, 0.8502], ["Pd", "4i", 0.4245, 0, 0.2937]], "relaxed_in": "r²SCAN", "starting_structure": "a calculated one from the Alexandria database"}, "ground_state": {"method": "r²SCAN", "program": "our DFT code", "energy_above_hull_meV_per_atom": 50, "magnetic_order": "ferromagnetic"}, "run_times": {"this_property": ["Our DFT code, r²SCAN single point with Bader charges (7 atoms, 960 k-points, spin-polarised): 4.8 min on 16 vCPUs (AMD EPYC)."]}}